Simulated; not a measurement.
{"formula": "CaInF5", "space_group": "C2/c", "property": "Seebeck coefficient against doping and temperature", "of": {"carriers": "electrons"}, "method": {"name": "Boltzmann equation at a constant relaxation time, on r²SCAN's bands with spin–orbit coupling", "program": "The DFT code and BoltzTraP2 26.3.1", "known_error": "In our only tests with gaps over 1 eV in r²SCAN, on three oxides and TiCoSb, whose gaps reach 2.2 eV, it fell short of all 14 measured coefficients, typically by a third."}, "notes": ["BoltzTraP2 interpolated the bands from 108 k-points that symmetry leaves distinct, and misses further points near the edges by about 1 meV.", "Each mass is that of one parabolic band with as many electrons and the same conductivity or Seebeck coefficient.", "The values without an axis are for grains of all orientations side by side. In so low a symmetry the axes are the conductivity's principal ones, which are found anew at each doping and temperature.", "While one sign of carrier conducts, the coefficient depends on how the relaxation time changes with energy, and not on its length. The second set of values has scattering in proportion to the density of states, which in doped crystals missed measurements by more, nearly always falling short, and sometimes had the wrong sign.", "The highest power factor is sought among the dopings of 10¹⁷ to 10²¹ per cm³ that give the coefficient the carriers' own sign, and leave the Fermi level within 0.5 eV of the gap.", "Doping only moves the Fermi level in the static crystal's bands, which is crude at 10²¹ per cm³. Phonon drag and polarons are left out, and whether the crystal can be so doped or so heated isn't calculated.", "The remaining notes are on the crystal's structure and ground state.", "The gap of a halide in r²SCAN is typically 25 to 35% too narrow, by our tests."], "values": {"net_doping_per_cm3": [1e+18, 1e+19, 1e+20, 1e+21], "seebeck_coefficient_microvolt_per_K": {"300 K": [-437, -244, -86, -22], "600 K": [-528, -331, -150, -42], "900 K": [-581, -384, -196, -61]}, "seebeck_coefficient_with_scattering_by_density_of_states_microvolt_per_K": {"300 K": [-387, -199, -58, -8], "600 K": [-478, -283, -109, -16], "900 K": [-530, -333, -148, -22]}, "seebeck_coefficient_by_axis_microvolt_per_K": {"best conducting": {"300 K": [-439, -246, -88, -25], "600 K": [-530, -334, -153, -49], "900 K": [-586, -389, -201, -71]}, "second": {"300 K": [-437, -244, -86, -20], "600 K": [-527, -331, -150, -39], "900 K": [-580, -383, -194, -57]}, "third": {"300 K": [-436, -243, -85, -18], "600 K": [-526, -329, -148, -35], "900 K": [-577, -380, -191, -50]}}, "conductivity_over_relaxation_time_1e18_per_ohm_m_s": {"300 K": [0.043, 0.43, 4.1, 34], "600 K": [0.041, 0.41, 4.0, 33], "900 K": [0.04, 0.4, 3.9, 33]}, "conductivity_over_relaxation_time_by_axis_1e18_per_ohm_m_s": {"best conducting": {"300 K": [0.044, 0.44, 4.4, 40], "600 K": [0.044, 0.44, 4.3, 40], "900 K": [0.043, 0.43, 4.2, 40]}, "second": {"300 K": [0.042, 0.42, 4.1, 32], "600 K": [0.041, 0.41, 4.0, 32], "900 K": [0.039, 0.39, 3.8, 31]}, "third": {"300 K": [0.041, 0.41, 3.9, 29], "600 K": [0.04, 0.4, 3.8, 28], "900 K": [0.038, 0.38, 3.6, 27]}}, "fermi_level_above_the_conduction_band_bottom_eV": {"300 K": [-0.07, 0.0, 0.11, 0.5], "600 K": [-0.19, -0.06, 0.09, 0.49], "900 K": [-0.33, -0.15, 0.06, 0.48]}, "conductivity_mass_in_electron_masses": {"300 K": [0.66, 0.66, 0.68, 0.83], "600 K": [0.68, 0.68, 0.7, 0.84], "900 K": [0.71, 0.71, 0.72, 0.86]}, "seebeck_mass_in_electron_masses": {"300 K": [0.65, 0.65, 0.65, 0.72], "600 K": [0.65, 0.65, 0.66, 0.71], "900 K": [0.66, 0.66, 0.67, 0.69]}, "highest_power_factor_over_relaxation_time_1e10_W_per_m_K2_s": {"300 K": 3.3, "600 K": 9.1, "900 K": 16}, "doping_at_that_power_factor_per_cm3": {"300 K": 5e+19, "600 K": 1e+20, "900 K": 2e+20}, "seebeck_coefficient_at_that_power_factor_microvolt_per_K": {"300 K": -131, "600 K": -135, "900 K": -136}, "gap_of_these_bands_eV": 5.95}, "structure": {"cell": {"a": 9.325, "b": 6.735, "c": 7.945, "beta": 115.2}, "sites": [["Ca", "4e", 0, 0.4613, 0.25], ["In", "4a", 0, 0, 0], ["F", "4e", 0, 0.1044, 0.25], ["F", "8f", 0.0122, 0.3052, 0.9661], ["F", "8f", 0.2397, 0.025, 0.6255]], "relaxed_in": "r²SCAN", "starting_structure": "a calculated one, made by putting other elements into a structure from the Materials Project or the Crystallography Open Database and relaxing it with the learned potential PET-OMat"}, "ground_state": {"method": "r²SCAN", "program": "dft", "energy_above_hull_meV_per_atom": 32, "magnetic_order": "none"}, "notes_on_the_results": {"notes": ["The bands have a gap of 5.95 eV, against a gap of 5.95 eV without spin–orbit coupling.", "Within 0.3 eV of their bottom, the conduction bands have minima at Γ (one valley)."]}, "run_times": {"this_property": ["r²SCAN+SOC single point with band energies, 3 runs (14 atoms, 48 k-points): from 11 s (bands at 5 k-points) to 20 s (bands at 70 k-points) on 16 vCPUs (AMD EPYC), summing to 50 s.", "BoltzTraP2, band interpolation and Boltzmann transport (14 atoms, 19 bands, 108 irreducible k-points): 13 s on 4 vCPUs (AMD EPYC).", "BoltzTraP2, band interpolation and search for valleys (14 atoms, 19 bands, 108 irreducible k-points): 4 s on 4 vCPUs (AMD EPYC).", "Together these used 14 vCPU-minutes."]}}